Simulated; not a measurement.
{"formula": "In4SbS8", "space_group": "Cm", "property": "magnetic moments under pressure", "method": {"name": "r²SCAN+rVV10, from cells of slightly less and more volume with the shape and atoms relaxed, at 0 K", "program": "dft", "known_error": "In our tests of r²SCAN on three strongly magnetic metals, the net moment's fall with pressure was within 12% of the measured one in two of them, but three times too small in YFe₂, and in 29 crystals whose d ln m/d ln V was 1 or more, another meta-GGA found no magnetic order in half, and typically differed by a factor of two in the rest."}, "notes": ["The values leave out spin–orbit coupling."], "caution": "Some of these results are doubtful; see the notes after them.", "values": {"log_moment_slope_with_log_volume": 0.13, "hydrostatic_bulk_modulus_GPa": 27.3}, "structure": {"cell": {"a": 17.961, "b": 3.887, "c": 13.76, "beta": 137.19}, "sites": [["In", "2a", 0, 0, 0], ["In", "2a", 0.0281, 0, 0.4956], ["In", "2a", 0.4433, 0, 0.1908], ["In", "2a", 0.6186, 0, 0.8568], ["Sb", "2a", 0.7855, 0, 0.5689], ["S", "2a", 0.1325, 0, 0.9907], ["S", "2a", 0.1286, 0, 0.7402], ["S", "2a", 0.1226, 0, 0.4234], ["S", "2a", 0.4016, 0, 0.6117], ["S", "2a", 0.4089, 0, 0.3425], ["S", "2a", 0.5714, 0, 0.1635], ["S", "2a", 0.8352, 0, 0.0307], ["S", "2a", 0.8077, 0, 0.7617]], "relaxed_in": "r²SCAN+rVV10", "starting_structure": "a calculated one from the Alexandria database"}, "ground_state": {"method": "r²SCAN+rVV10", "program": "dft", "energy_above_hull_meV_per_atom": 117, "magnetic_order": "ferromagnetic", "kind_of_order_is_decided_in_this_method": false}, "notes_on_the_results": {"notes": ["With 2% less and more volume (steps of 0.02 in ln V), and the shape and atoms relaxed, in the same magnetic order, the pressure changes by +0.61 and −0.48 GPa, which is a bulk modulus of 27.3 GPa. Each 1% of volume changes a by 0.51%, b by 0.24% and c by 0.14%, and the angles too.", "The integral of the spin density's size, which is 0.08 μB per atom, changes by −0.37% when squeezed and by +0.16% when stretched, so d ln m/d ln V is 0.13. The net moment changes by 0.000 and −0.002 μB per formula unit.", "Its elastic constants didn't settle whether the structure is mechanically stable, and these results are for it with its symmetry kept.", "The remaining notes are on the crystal's structure and ground state.", "The crystal's relaxation moved far from the starting structure.", "The magnetic order is undecided, since the lowest states are too close to rank with confidence. DFT often gives a metal weak moments that the real one lacks, so this one's may not be real.", "The ground state's bands, in r²SCAN+rVV10, touch or overlap only slightly, and that functional can close a real gap."]}, "run_times": {"this_property": ["r²SCAN+rVV10 relaxation in a fixed cell, 7 runs (13 atoms, 300 k-points, spin-polarised): from 92 s (3 steps) to 3.5 min (8 steps) on 16 vCPUs, summing to 18 min."]}}